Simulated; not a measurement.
{"subject": "Segregation of H as an interstitial to the (103)[010] symmetric tilt boundary of MoSi2 (C11b)", "series": ["Guests as interstitials at the (103)[010] symmetric tilt boundary of MoSi2 (C11b), in which the guest changes", "H as an interstitial at the grain boundaries of MoSi2 (C11b), in which the boundary changes"], "method": "Plane-wave PAW r²SCAN, at a cutoff of 510 eV, with no spin–orbit coupling, zero-point energy or entropy. The periodic cell has 180 sites and one guest for every 0.99 nm² of the boundary, 10.1 Å from its images. Its size is fixed, and its second boundary, whose atoms are held, is 12.1 Å away. The learned potential PET-MAD proposed forms at the boundary from 66 starts. r²SCAN relaxed 13 of those forms, mostly the likeliest to be lowest. The perfect crystal, in a cell of 81 sites, was searched likewise. Throughout, the perfect crystal included, the guest is an added atom. It may prefer another sort of site, which isn't compared here. A guest beside a vacancy wasn't tried, and a large one may lie lower there. Relaxations ran to 0.015 eV/Å, looser than the program's default, on 4 k-points with a Gaussian smearing of 0.25 eV. Each energy is a single point on 24 k-points, at a smearing of 0.15 eV, with a search for lower electronic states, extrapolated to no smearing. In those the program solves a few k-points and interpolates to the rest, which isn't its default, and the search's trials take a coarser mesh. The other cells' meshes are about as dense. The other methods are such single points on r²SCAN's lowest structures, scaled to their own volume of MoSi2: PBEsol (480 eV, lengths × 0.9978) and RPBE (480 eV, lengths × 1.0101). Neighbours are an element's atoms up to 1.25 times as far as its nearest. A segregation energy is a form's energy less that of the guest's lowest form in the perfect crystal, so a negative one means that the boundary binds it. The perfect crystal's lowest form was also relaxed in r²SCAN in a cell of 432 sites. That changes its lowest energy by -0.05 eV in r²SCAN, -0.05 eV in PBEsol and -0.05 eV in RPBE, and the segregation energies count from there. Whether the guest would dissolve or precipitate isn't tested.", "known_errors": "In our tests on 6 cases in conducting compounds, twice the area moved the lowest segregation energy by 0.03 eV on average (3% of the mean size, and at most 0.05 eV), and the change in the work of separation by 0.02 eV on average (2% of the mean size, and at most 0.03 eV). Harder searches on other potentials found a form over 0.05 eV lower, in the bulk or at the boundary, in 1 of 20 random cases, and on the faces in 1 of 20. The wider cells were of NiAl, RuAl and TiN, the searches were in those, ZrN and TaN, and neither had a silicide or an antisite. An added guest in a conducting compound has many forms. In MoSi2 and WSi2 a defect's energy can converge slowly with the cell's size. So a weak binding's sign may differ at a lower coverage. ", "lab_check": "Too few measurements could be compared to pass or fail our segregation energies in conducting compounds. Against the only one, a loosely measured free energy in NiAl, r²SCAN bound the guest too strongly, by 438% of the measured size.", "clean_boundary": {"method": "r²SCAN", "crystal": "C11b", "disorientation_deg": 78.4, "energy_J_m2": 0.788, "excess_volume_A": -0.0, "work_of_separation_J_m2": 4.03, "roomiest_hole_radius_A": 1.75, "roomiest_hole_radius_in_the_bulk_A": 1.73, "repeat_in_coincidence_cells": 1, "found_by": "A search of 3,470 trials on interatomic potentials, ranked by the learned PET-MAD, varied the grains' slide, the boundary's number of atoms and its repeat, at the crystal's composition. r²SCAN relaxed the lowest candidates, and this is the lowest of those that ended soundly, or the simplest that ties with it."}, "in_the_perfect_crystal": [{"form": "interstitial", "r²SCAN": {"nearest_site_of_the_clean_cell_A": 1.65, "guest_to_neighbours_A": {"Si": [1.8, 1.8], "Mo": [1.84, 1.84]}, "guest_Voronoi_volume_A3": 7.6, "largest_move_of_the_host_A": 0.15, "guest_Bader_charge_e": -0.62}}], "at_the_boundary": [{"form": "interstitial, 3.7 Å from the plane", "such_places_per_nm2": 10.09, "r²SCAN": {"nearest_site_of_the_clean_cell_A": 1.63, "guest_to_neighbours_A": {"Si": [1.79, 1.8], "Mo": [1.83, 1.84]}, "guest_Voronoi_volume_A3": 7.6, "largest_move_of_the_host_A": 0.16, "guest_Bader_charge_e": -0.62, "segregation_energy_eV": 0.05}}, {"form": "interstitial, 3.3 Å from the plane", "such_places_per_nm2": 10.09, "r²SCAN": {"nearest_site_of_the_clean_cell_A": 1.64, "guest_to_neighbours_A": {"Si": [1.81, 1.81], "Mo": [1.84, 1.84]}, "guest_Voronoi_volume_A3": 7.7, "largest_move_of_the_host_A": 0.17, "guest_Bader_charge_e": -0.6, "segregation_energy_eV": 0.05}}, {"form": "interstitial, 2.7 Å from the plane", "such_places_per_nm2": 10.09, "r²SCAN": {"nearest_site_of_the_clean_cell_A": 1.63, "guest_to_neighbours_A": {"Si": [1.79, 1.8], "Mo": [1.84, 1.85]}, "guest_Voronoi_volume_A3": 7.6, "largest_move_of_the_host_A": 0.16, "guest_Bader_charge_e": -0.63, "segregation_energy_eV": 0.09}}, {"form": "interstitial, 2.3 Å from the plane", "such_places_per_nm2": 10.09, "r²SCAN": {"nearest_site_of_the_clean_cell_A": 1.64, "guest_to_neighbours_A": {"Si": [1.8, 1.8], "Mo": [1.83, 1.84]}, "guest_Voronoi_volume_A3": 7.6, "largest_move_of_the_host_A": 0.17, "guest_Bader_charge_e": -0.62, "segregation_energy_eV": 0.11}}, {"form": "interstitial, 1.7 Å from the plane", "such_places_per_nm2": 10.09, "r²SCAN": {"nearest_site_of_the_clean_cell_A": 1.64, "guest_to_neighbours_A": {"Si": [1.79, 1.8], "Mo": [1.84, 1.84]}, "guest_Voronoi_volume_A3": 7.6, "largest_move_of_the_host_A": 0.16, "guest_Bader_charge_e": -0.62, "segregation_energy_eV": 0.13}}, {"form": "interstitial, 0.5 Å from the plane", "such_places_per_nm2": 10.09, "r²SCAN": {"nearest_site_of_the_clean_cell_A": 1.69, "guest_to_neighbours_A": {"Mo": [1.76, 1.81], "Si": [1.83, 1.84]}, "guest_Voronoi_volume_A3": 7.7, "largest_move_of_the_host_A": 0.14, "guest_Bader_charge_e": -0.56, "segregation_energy_eV": 0.23}}], "lowest_form": {"segregation_energy_eV": {"r²SCAN": 0.05, "PBEsol": 0.04, "RPBE": 0.03}, "agreement": "In r²SCAN, PBEsol and RPBE the value is within 0.05 eV of zero."}, "cohesion": {"method": "The cell is parted at the weakest cut that was found for the clean boundary (others may be as weak) by 13 Å of vacuum, with a dipole correction, and relaxed. The change in the work of separation is the guest's energy on the faces less that in its lowest form at the boundary (Rice and Wang's measure), so a positive one strengthens it and a negative one embrittles it. This is ideal brittle parting, with no plasticity, and it matters only as far as the guest gathers there. r²SCAN relaxed 8 of the potential's forms on the faces.", "lab_check": "Too few measurements could be compared to pass or fail our changes to cohesion in conducting compounds. r²SCAN had the right sign for 0 of 2 guests that mechanical tests find to strengthen NiAl's boundaries, or for 2 of 2 with the guest left where the cut finds it. No other compound was checked.", "with_the_guest_in_its_lowest_form_on_or_just_under_either_face": {"form": "added, 1.1 Å beyond the outermost plane of a face that ends in Mo and Si", "r²SCAN": {"guest_to_neighbours_A": {"Mo": [1.81], "Si": [1.89, 2.15]}, "largest_move_of_the_host_A": 0.04, "guest_Bader_charge_e": -0.42, "change_in_work_function_eV": 0.0, "segregation_energy_eV": -1.34}, "change_in_work_of_separation_eV_per_guest": {"r²SCAN": -1.39, "PBEsol": -1.32, "RPBE": -1.31}, "at_this_coverage": {"r²SCAN": {"J_m2": -0.22, "percent_of_the_clean_work": -5.6}}, "agreement": "The methods agree on the sign. In r²SCAN, PBEsol and RPBE it lowers the work of separation of the boundary. They span 0.08 eV, or 6% of the largest."}, "with_the_guest_left_where_that_cut_finds_it": "That cut misses the guest, which stays 1.8 Å under a face."}, "structure": {"about": "The lowest form at the boundary, relaxed in r²SCAN, in Å, from the guest outwards. The boundary is normal to z.", "cell": [[8.004, 6.192, 0.0], [-8.004, 6.192, 0.0], [0.0, 0.0, 24.246]], "atoms": "H 0.00 0.00 0.00; Si -1.74 -0.27 -0.33; Si 1.75 -0.27 -0.33; Mo 0.03 -0.67 1.71; Mo 0.01 1.81 -0.31; Si 0.01 -2.36 -0.32; Si 0.01 0.17 -2.38; Si -1.61 1.40 1.73; Si 1.62 1.40 1.73; Mo -1.60 -1.89 -2.33; Mo 1.61 -1.89 -2.33; Si -1.60 -2.73 1.71; Si 1.61 -2.73 1.72; Si -1.60 2.24 -2.32; Si 1.61 2.24 -2.32; Mo -3.17 -0.67 1.71; Mo -3.19 1.81 -0.31; Mo 3.21 1.81 -0.31; Mo 3.23 -0.67 1.71; Si -0.02 1.02 3.74; Si 0.00 3.47 1.72; Si -3.21 -2.35 -0.32; Si -3.21 0.17 -2.38; Si 3.22 -2.35 -0.32; Si 3.22 0.17 -2.37; Si -1.60 3.87 -0.33; Si 1.61 3.87 -0.33; Si 1.58 -1.14 3.74; Si -1.63 -1.14 3.74; Si 0.01 -3.95 -2.32; Si 0.01 -1.47 -4.34; Mo -1.60 0.59 -4.36; Mo -1.60 -4.39 -0.31; Mo 1.61 0.59 -4.36; Mo 1.61 -4.39 -0.31; Si -4.81 -0.24 -0.30; Si 4.82 -0.24 -0.30; Mo -0.02 -3.14 3.73; Mo 0.01 4.29 -2.33; Si 3.18 1.02 3.74; Si -3.20 3.47 1.72; Si 3.20 3.47 1.72; Si -3.23 1.02 3.74; Mo 1.58 3.04 3.73; Mo -1.62 3.05 3.73; Si 0.00 -4.81 1.71; Si 0.01 2.64 -4.37; Si -4.80 1.39 1.72; Si 4.81 1.39 1.72; Si -3.20 -1.47 -4.34; Si 3.21 -1.47 -4.34; Mo -4.80 -1.90 -2.33; Mo 4.81 -1.90 -2.33; Si -4.80 2.24 -2.32; Mo -0.07 -0.66 5.75; Si 4.81 2.24 -2.32; Mo 3.18 -3.15 3.73; Mo -3.22 -3.15 3.73; Si -1.60 -3.56 -4.37; Si 1.61 -3.56 -4.37; Si 0.01 5.95 -0.30; Si -3.20 2.64 -4.37; Si 3.21 2.64 -4.37; Si 1.55 1.39 5.76; Si -1.65 1.39 5.76; Si 4.79 -1.14 3.74; Si -4.83 -1.14 3.74; Si -0.02 5.06 3.74; Si 0.00 1.01 -6.38; Mo -4.80 0.59 -4.36; Mo 4.81 0.59 -4.36; Si 1.56 -2.72 5.75; Si -1.65 -2.72 5.75; Mo 3.14 -0.66 5.75; Si -1.59 4.72 -4.34; Si 1.61 4.72 -4.34; Mo -6.37 -0.67 1.71; Mo -3.27 -0.66 5.75; Si -1.60 -1.07 -6.38; Si 1.60 -1.07 -6.38; Mo 6.43 -0.67 1.71; Si -0.05 3.47 5.76; Si -6.40 0.15 -2.35; Si 6.41 0.15 -2.35; Mo 0.02 -3.13 -6.37; Mo 0.01 -5.61 -4.35; Si -3.20 1.01 -6.38; Si 3.21 1.01 -6.38; Mo -1.58 3.06 -6.37; Mo 1.62 3.06 -6.37; Si 3.15 3.47 5.76; Si -3.25 3.47 5.76; Si 6.38 1.02 3.74; Si -0.05 -4.80 5.75; Si -6.43 1.02 3.74; Si 4.76 1.39 5.76; Si -4.85 1.39 5.76; Mo -3.18 -3.13 -6.37; Mo 3.22 -3.13 -6.37; Si 1.55 -0.24 7.76; Si -1.65 -0.24 7.76; Mo -0.05 1.81 7.77; Si -4.80 -1.08 -6.38; Si 4.80 -1.08 -6.38; Si -0.05 -2.32 7.79; Si 0.00 5.12 -6.38; Mo -0.02 -0.65 -8.40; Mo 3.15 1.81 7.77; Mo 6.34 -0.66 5.76; Mo -3.25 1.81 7.77; Si 1.58 1.37 -8.40; Si -1.62 1.37 -8.40; Mo -6.47 -0.66 5.76; Si 3.15 -2.32 7.79; Si -3.25 -2.32 7.79; Si 1.55 3.87 7.79; Si -1.65 3.87 7.79; Si 1.58 -2.66 -8.40; Si -1.62 -2.66 -8.40; Mo 3.18 -0.65 -8.40; Mo -3.22 -0.65 -8.40; Mo 1.55 -4.38 7.77; Mo -1.65 -4.38 7.77; Si -6.40 1.01 -6.38; Si 6.41 1.01 -6.38; Si 4.75 -0.24 7.76; Si -0.02 3.53 -8.40; Si -4.85 -0.24 7.76; Si 3.18 3.53 -8.40; Si -3.22 3.53 -8.40; Si -0.02 -4.82 -8.40; Si 4.78 1.37 -8.40; Si -4.82 1.37 -8.40; Si -0.05 5.95 7.76; Si -0.05 0.16 9.81; Mo 1.55 -1.90 9.79; Mo -1.65 -1.90 9.79; Si 1.55 2.24 9.78; Si -1.65 2.24 9.78; Si 3.15 0.16 9.81; Si -3.25 0.16 9.81; Si -0.05 1.00 -10.41; Si -0.05 -3.95 9.78; Mo 6.38 -0.65 -8.40; Si 1.56 -1.08 -10.42; Mo -6.43 -0.65 -8.40; Si -1.65 -1.08 -10.42; Mo -0.05 4.29 9.79; Mo -0.07 -3.13 -10.42; Si 3.15 1.00 -10.41; Si -3.25 1.00 -10.41; Mo 1.53 3.06 -10.42; Mo -1.67 3.06 -10.42; Mo 4.75 -1.90 9.79; Mo -4.85 -1.90 9.79; Si 4.75 2.24 9.78; Si -4.85 2.24 9.78; Mo 3.13 -3.13 -10.42; Mo -3.27 -3.13 -10.42; Si 4.76 -1.08 -10.42; Si -4.85 -1.08 -10.42; Si -0.05 5.12 -10.42; Si 6.35 0.16 9.81; Si -6.45 0.16 9.81; Si -0.05 -1.47 11.80; Mo 1.55 0.59 11.81; Mo -1.65 0.59 11.81; Si -0.05 2.64 11.82; Si 6.36 1.00 -10.41; Si -6.45 1.00 -10.41; Si 3.15 -1.47 11.80; Si -3.25 -1.47 11.80; Si 1.55 -3.56 11.82; Si -1.65 -3.56 11.82; Si 3.15 2.64 11.82; Si -3.25 2.64 11.82; Mo 4.75 0.59 11.81; Mo -4.85 0.59 11.81; Si 1.55 4.72 11.80; Si -1.65 4.72 11.80; Mo -0.05 -5.61 11.81"}, "run_times": ["relaxations with the learned potential PET-MAD, which propose the guest's sites, 3 runs (81 to 180 atoms): 61 to 375 s each on 16 vCPUs (AMD EPYC, Intel Xeon).", "r²SCAN relaxation, 21 runs (81 to 181 atoms): 67 to 889 s each on 8 vCPUs (AMD EPYC, Intel Xeon).", "r²SCAN single point, with a search for lower electronic states, in the DFT code, 4 runs (81 to 82 atoms): 295 to 420 s each on 8 vCPUs (AMD EPYC).", "PBEsol stresses of the perfect crystal, for its lattice, in the DFT code (3 atoms): 20 s on 16 vCPUs (AMD EPYC).", "PBEsol single point, with a search for lower electronic states, in the DFT code, 4 runs (81 to 82 atoms): 134 to 259 s each on 8 vCPUs (AMD EPYC, Intel Xeon).", "RPBE stresses of the perfect crystal, for its lattice, in the DFT code (3 atoms): 19 s on 16 vCPUs (AMD EPYC).", "RPBE single point, with a search for lower electronic states, in the DFT code, 4 runs (81 to 82 atoms): 167 to 208 s each on 8 vCPUs (AMD EPYC, Intel Xeon).", "r²SCAN single point, with a search for lower electronic states, in the DFT code (180 atoms): 894 s on 16 vCPUs (Intel Xeon).", "r²SCAN single point, with a search for lower electronic states, in the DFT code, 10 runs (180 to 181 atoms): 29 to 77 s each on one H200.", "PBEsol single point, with a search for lower electronic states, in the DFT code, 5 runs (180 to 181 atoms): 20 to 32 s each on one H200.", "RPBE single point, with a search for lower electronic states, in the DFT code, 5 runs (180 to 181 atoms): 20 to 35 s each on one H200.", "r²SCAN relaxation (180 atoms): 221 s on 16 vCPUs (AMD EPYC).", "r²SCAN relaxation, 9 runs (180 to 181 atoms): 13 to 19 s each on one H200.", "rev-vdW-DF2 stresses of the perfect crystal, for its lattice, in the DFT code (3 atoms): 36 s on 16 vCPUs (Intel Xeon).", "rev-vdW-DF2 single point, with a search for lower electronic states, in the DFT code, 2 runs (81 to 82 atoms): 142 to 155 s each on 8 vCPUs (AMD EPYC).", "r²SCAN relaxation (433 atoms): 17 s on one H100.", "r²SCAN single point, with a search for lower electronic states, in the DFT code, 2 runs (432 to 433 atoms): 56 to 74 s each on one H100.", "PBEsol single point, with a search for lower electronic states, in the DFT code, 2 runs (432 to 433 atoms): 26 to 38 s each on one H100.", "RPBE single point, with a search for lower electronic states, in the DFT code, 2 runs (432 to 433 atoms): 25 to 40 s each on one H100.", "rev-vdW-DF2 single point, with a search for lower electronic states, in the DFT code, 2 runs (432 to 433 atoms): 31 to 55 s each on one H100."]}